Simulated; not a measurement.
{"formula": "Bi2S3", "space_group": "Pnma", "property": "an insulator's quasiparticle gap, with spin–orbit coupling", "method": {"name": "G₀W₀ with spin–orbit coupling, starting from the crystal as relaxed in r²SCAN+rVV10", "program": "dft", "run_in": "G₀W₀ with spin–orbit coupling", "as_run": ["G₀W₀ from r²SCAN, by the DFT code, on the structure that r²SCAN+rVV10 relaxed in the DFT code, with the screening's full dependence on frequency and without phonons. Each band edge is then moved as spin–orbit coupling moves it in r²SCAN."], "by_quantity": ["band gap, least direct gap: G₀W₀ from r²SCAN, plus r²SCAN's shift by spin–orbit coupling"], "in_general": "One step of many-body perturbation theory corrects the band edges, usually r²SCAN's. With elements beyond Ni, each then moves as spin–orbit coupling moves it in r²SCAN. Excitons and phonons are left out. On 23 heavy-atom crystals it missed measured gaps by 0.2 eV on average and 0.9 at worst, mostly too wide. Beyond those, CsF's was 0.8 too narrow. Copper's filled d levels make gaps about 1 eV too narrow, probably partly because our basis is incomplete. The DFT code calculates the quasiparticle levels, and r²SCAN's with and without the coupling. Our own scripts extrapolate the first in plane waves and k-points, interpolate them onto the crystal's denser bands, and add the coupling's effect.", "caveats": ["No parameter was fitted to measurement, but r²SCAN is G₀W₀'s usual start here because it came nearest to measured gaps in tests, which may have included this crystal."]}, "notes": ["G₀W₀ from r²SCAN, by the DFT code, on the structure that r²SCAN+rVV10 relaxed in the DFT code, with the screening's full dependence on frequency and without phonons. Each band edge is then moved as spin–orbit coupling moves it in r²SCAN."], "caution": "Some of these results are doubtful; see the notes after them.", "values": {"band_gap_by_G₀W₀_plus_r²SCAN's_shift_by_spin–orbit_coupling_in_eV": 1.49, "least_direct_gap_by_G₀W₀_plus_r²SCAN's_shift_by_spin–orbit_coupling_in_eV": 1.52, "excess_of_the_least_direct_gap_over_the_band_gap_by_G₀W₀_plus_r²SCAN's_shift_by_spin–orbit_coupling_in_eV": 0.03}, "structure": {"cell": {"a": 11.361, "b": 3.987, "c": 11.076}, "sites": [["Bi", "4c", 0.0132, 0.25, 0.1742], ["Bi", "4c", 0.3393, 0.25, 0.9672], ["S", "4c", 0.0491, 0.25, 0.6286], ["S", "4c", 0.2141, 0.25, 0.3067], ["S", "4c", 0.3784, 0.25, 0.5573]], "relaxed_in": "r²SCAN+rVV10", "starting_structure": "a measured one from the Crystallography Open Database"}, "notes_on_the_results": {"notes": ["Band gap in G₀W₀, with spin–orbit coupling: 1.49 eV, indirect, from a point near k = (0.33, 0, 0) to a point near k = (0, 0, 0.15). At their nearest, the two edges' k-points lie 0.20 Å⁻¹ apart. The least direct gap is 1.52 eV, at a point near k = (0, 0, 0.18). Here k is in the reciprocal axes of the conventional cell. Without the coupling the band gap is 1.98 eV. The steps and the error that follow are of that gap.", "In r²SCAN without rVV10, G₀W₀'s two edge states lie 1.64 eV apart. With bare exact exchange in place of r²SCAN's exchange and correlation they would lie 6.6 eV apart, so screening takes back 4.6 eV. The quasiparticles' weights Z are 0.75 at the top and 0.79 at the bottom.", "Convergence: 12 k-points, with the screening and the empty bands cut off at 100 eV, give an unconverged 1.84 eV. Extrapolating the mesh, from 4 and 12 points, changes that by +0.01 eV. Extrapolating the basis, by runs with harder PAW files and cutoffs of up to 260 eV on a coarser mesh, and by a remainder that is fitted to higher cutoffs in small cells, changes it by +0.12 eV. An edge lies between the mesh's points, where the correction is interpolated. The numerical error is about ±0.06 eV, mostly from the basis."], "on_the_method": {"caveats": ["An edge lies between the mesh's points, where the correction is interpolated. The numerical error is about ±0.06 eV, mostly from the basis."], "uncertainty_of_the_calculation": {"band gap": "0.06 eV"}}}, "run_times": {"this_calculation": ["G₀W₀@r²SCAN quasiparticle energies with their ground state, 3 runs (20 atoms): from 3.9 min (2 k-points, 1,235 bands, 100 eV screening cutoff) to 39 min (2 k-points, 1,354 bands, 105 eV screening cutoff) on 4 vCPUs, summing to 51 min.", "G₀W₀@r²SCAN quasiparticle energies with their ground state, 2 runs (20 atoms): 13 min (12 k-points, 1,235 bands, 100 eV screening cutoff) and 20 min (2 k-points, 2,543 bands, 165 eV screening cutoff) on 16 vCPUs (Intel Xeon).", "G₀W₀@r²SCAN quasiparticle energies with their ground state (20 atoms, 2 k-points, 4,904 bands, 260 eV screening cutoff): 19 min on 60 vCPUs (Intel Xeon).", "r²SCAN+rVV10 single point with band energies, 2 runs (20 atoms, 20 k-points): 15 s (bands at 4 k-points) and 16 s (bands at 2 k-points) on 4 vCPUs (AMD EPYC).", "r²SCAN single point, 2 runs (20 atoms): 10 s (20 k-points) and 29 s (90 k-points) on 4 vCPUs (Intel Xeon).", "r²SCAN single point with band energies, 3 runs (20 atoms, 20 k-points): from 11 s (bands at 22 k-points) to 16 s (bands at 44 k-points) on 16 vCPUs (Intel Xeon), summing to 42 s.", "r²SCAN single point with band energies, 3 runs (20 atoms, 20 k-points): from 9 s (bands at 2 k-points) to 31 s (bands at 10 k-points) on 4 vCPUs, summing to 68 s.", "r²SCAN+SOC single point with band energies (20 atoms, 20 k-points, with a search for the band edges over many further k-points): 25 min on 16 vCPUs (AMD EPYC).", "Together these used 38 vCPU-hours."]}}